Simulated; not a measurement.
{"formula": "CaSnSiO5", "space_group": "C2/c", "property": "spin–orbit splittings at the band edges", "method": {"name": "r²SCAN with spin–orbit coupling", "program": "dft", "known_error": "In our tests on 11 semiconductors with no atom heavier than tellurium, r²SCAN's split-off energies were typically 5% under the measured ones (in Carrier and Wei, arXiv:cond-mat/0403409), while its gaps are usually too narrow, and its spin splittings have had only one test against measurement (Sakano et al., arXiv:1205.3005)."}, "notes": ["The bands, and so the gap, were made self-consistent with spin–orbit coupling, with no atom moved.", "The crystal has an inversion, which with time reversal keeps every level twofold, so no band's spins are split.", "Coordinates of k are in the reciprocal axes of the conventional cell.", "The remaining notes are on the crystal's structure and ground state.", "The gap in r²SCAN is typically 20 to 30% too narrow, by our tests."], "values": {"r²SCAN_gap_without_the_coupling_eV": 4.25, "r²SCAN_gap_with_the_coupling_eV": 4.26, "valence_top_at": "zone-boundary point k = (0.5, 0.5, 0)", "conduction_bottom_at": "Γ", "valence_spin_splitting_meV": 0, "valence_spin_splitting_coefficient_α_eV_Å": 0, "conduction_spin_splitting_meV": 0, "conduction_spin_splitting_coefficient_α_eV_Å": 0}, "structure": {"cell": {"a": 6.696, "b": 8.902, "c": 7.172, "beta": 113.48}, "sites": [["Ca", "4e", 0, 0.3369, 0.25], ["Sn", "4a", 0, 0, 0], ["Si", "4e", 0, 0.6812, 0.25], ["O", "4e", 0, 0.0876, 0.25], ["O", "8f", 0.1092, 0.2131, 0.628], ["O", "8f", 0.1752, 0.4333, 0.9124]], "relaxed_in": "r²SCAN", "starting_structure": "a measured one from the Crystallography Open Database"}, "ground_state": {"method": "r²SCAN", "program": "dft", "energy_above_hull_meV_per_atom": 0, "magnetic_order": "none"}, "notes_on_the_results": {"notes": ["Without the coupling, neither edge is a threefold level that lies clear of the other bands, so no split-off energy is given."]}, "run_times": {"this_property": ["r²SCAN+SOC single point with band energies (16 atoms, 48 k-points, with a search for the band edges): 1.7 min on 16 vCPUs (AMD EPYC)."]}}